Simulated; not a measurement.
{"formula": "Au4Sn3Bi", "space_group": "Cmmm", "property": "orbital make-up of the electronic states", "method": {"name": "r²SCAN, with Löwdin's projections of the states", "program": "our DFT code", "known_error": "In our tests on 61 crystals, our DFT code and VASP agreed within 0.05 eV on a centre and 1 point on a share nine times in ten, but another choice of orbitals often changes a share by 10 to 60% of itself, and typically moves a centre by 0.1 eV, or by 0.3 for an early metal's d and 0.7 for a metal's p."}, "notes": ["Our DFT code projects the states on free atoms' orbitals, made orthogonal by Löwdin's method, and our own script averages over energy, so counts and shares are approximate.", "A shell's centre is the mean energy of the middle 80% of its filled states, over all its element's atoms, and its marks are the means around their 10% and 90% points. Its count includes its share of the bonds, so a formally empty shell has one too.", "Energies are from the Fermi level, and states are counted down to −12 eV, or −17 for Sn 5s, Sn 5p, Bi 6s and Bi 6p. A shell may have gaps between its marks, so its centre is a mean and needn't be a level. Weight in a distant band can pull a mark far out, and the centre too.", "Densities of states are of both spins, and are converged to about 5%, except beside narrow peaks and in dips. Those at the Fermi level are averaged over about 0.1 eV, so beside a steep edge they take in its tail.", "The rest of the states lies in shells that aren't named, such as most elements' outer s, or in no orbital, as between the atoms. Most metals' empty p shells aren't projected on, so their neighbours' counts and shares take in part of that weight.", "These states are calculated without spin–orbit coupling, which would split Au 5d, Bi 6p and Sn 5p."], "values": {"filled_shells": {"Au 5d": {"electrons_per_atom": 9.6, "centre_eV": -4.81, "lower_mark_eV": -5.8, "upper_mark_eV": -3.7}, "Sn 5s": {"electrons_per_atom": 1.7, "centre_eV": -7.0, "lower_mark_eV": -9.4, "upper_mark_eV": -1.7}, "Sn 5p": {"electrons_per_atom": 2.5, "centre_eV": -3.4, "lower_mark_eV": -6.6, "upper_mark_eV": -0.4}, "Bi 6s": {"electrons_per_atom": 1.9, "centre_eV": -11.02, "lower_mark_eV": -12.1, "upper_mark_eV": -4.2}, "Bi 6p": {"electrons_per_atom": 3.2, "centre_eV": -3.24, "lower_mark_eV": -6.3, "upper_mark_eV": -0.5}}, "states_at_the_fermi_level_per_eV_per_atom": 0.44, "mean_states_per_eV_per_atom_in_ranges_from_the_fermi_level": {"−1.5 to 0 eV": 0.42, "−0.3 to 0 eV": 0.45, "0 to 0.3 eV": 0.45, "0 to 1.5 eV": 0.43}, "shares_at_the_fermi_level_percent": {"Sn 5p": 51, "Bi 6p": 20, "Au 5d": 11, "Sn 5s": 6, "Bi 6s": 1, "the rest": 12}, "states_at_the_fermi_level_per_eV_per_atom_of_its_element": {"Au 5d": 0.095, "Sn 5s": 0.067, "Sn 5p": 0.6, "Bi 6s": 0.021, "Bi 6p": 0.7}}, "structure": {"cell": {"a": 8.017, "b": 11.482, "c": 4.109}, "sites": [["Au", "4g", 0.2625, 0, 0], ["Au", "4j", 0, 0.256, 0.5], ["Sn", "2c", 0.5, 0, 0.5], ["Sn", "4e", 0.25, 0.25, 0], ["Bi", "2d", 0, 0, 0.5]], "relaxed_in": "r²SCAN", "starting_structure": "a calculated one from the Alexandria database"}, "ground_state": {"method": "r²SCAN", "program": "our DFT code", "energy_above_hull_meV_per_atom": 44, "magnetic_order": "none"}, "notes_on_the_results": {"notes": ["Within 1.5 eV of the Fermi level the density of states, per eV and atom and averaged over about 0.1 eV, is highest (0.48) at +1.40 eV. Within 1.5 eV of the Fermi level it is lowest (0.34) at the lower end of that range."]}, "run_times": {"this_property": ["Our DFT code, r²SCAN single point with density of states (8 atoms, 324 k-points, 1,600-point k-mesh for the density of states): 22 s on 16 vCPUs (AMD EPYC)."]}}